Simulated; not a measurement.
{"material": "amorphous SiO₂/largely crystalline HfO₂ with an oxide layer of 75% Ho and 25% U", "family": "dipole layers between amorphous silica and largely crystalline hafnia", "design": {"dopant": "U", "codopant": "Ho", "share": 75}, "added_cations_1e14_per_cm2": {"Ho": 5.44, "U": 1.81}, "method": "Learned potentials made this structure. NEP89 quenched the two films, and PET-MAD relaxed them, and then, with every mass set to 25 u, melted the middle of the stack at 5000 K, held it at 3200 K for 4.5 ps, cooled it to 1400 K in 9 ps and then to 100 K, and relaxed it. r²SCAN in our DFT code at 500 eV (PAW, Γ point, dipole correction) then relaxed it for up to 12 steps, towards 0.12 eV/Å. Atoms tagged 0 stayed where the potentials put them, and those tagged 2 moved as one body. The undoped stacks' and crystalline oxides' values were calculated beforehand in our DFT code, with the same PAW files. A threshold shift is the vacuum step of a blank, which is the same stack with a layer of HfO₂, less this stack's. The learned potential is poor for open 4f shells, so it melted Y in place of Ho, and only the DFT relaxation tells the two apart. There Ho is trivalent, with its 4f electrons held in the core, so their levels are left out of the gap.", "check_against_measurements": "This method missed its check: for six elements, differences between mean shifts were 0.32 V off, where 0.25 was allowed and predicting no change gives 0.44. That supports a large change's direction, and not its size. The other quantities are unchecked. No measured shift was compared for Ho. No measured shift was compared for U.", "limits": "There is no silicon channel, gate metal or fixed charge, and the layer was put at the interface by hand. The potentials have no explicit long-range electrostatics. PET-MAD's energies favour large dipoles more than r²SCAN's do, so it probably exaggerates differences between layers. The slab's free faces can set its gap. The melt's height is fixed by an assumed volume for each oxide, which the added thickness mostly repeats.", "note": "This is one small glass. Its step scatters from glass to glass by 0.6 to 1.2 V, depending on the layer, so only the mean of many is a prediction. A state's shares are as our DFT code divides it among the atoms, and another division would give other shares.", "caution": "Some of these results are doubtful; see the notes after them.", "zero_of_the_shifts": "The blank only adds HfO₂ to HfO₂, which should shift nothing, yet its vacuum step lies 0.26 ± 0.05 V from that of the stack with no layer, for an unknown cause. So the zero of these shifts is unsure by about that much, and those from the blank were mostly more negative than the measured ones. This layer's mean shift is negative from the blank and positive from the stack with no layer, so the calculation doesn't show which way it moves a threshold.", "threshold_shift_of_all_cells_V": {"mean": -0.225, "standard_error": 0.073, "cells": 126, "mean_from_the_stack_with_no_layer": 0.042}, "r2SCAN": {"vacuum_step_hafnia_less_silica_eV": 0.246, "slab_gap_eV": 0.901, "highest_filled_state_shares": {"O": 0.96, "Si": 0.0, "Hf": 0.04, "Ho": 0.0, "U": 0.0}, "lowest_empty_state_shares": {"O": 0.08, "Si": 0.0, "Hf": 0.0, "Ho": 0.0, "U": 0.91}, "threshold_shift_V": -1.301, "largest_force_left_eV_per_angstrom": 0.25, "dopants": {"Ho": {"effective_coordination_number": 5.55, "oxygen_bond_angstrom": 2.247, "share_of_its_oxygens_on_Si": 0.29, "share_of_its_oxygens_on_Hf": 0.5}, "U": {"effective_coordination_number": 4.23, "oxygen_bond_angstrom": 1.983, "share_of_its_oxygens_on_Si": 0.1, "share_of_its_oxygens_on_Hf": 0.4}}, "Si_O_Si_bridges": 45, "oxygens_on_one_Si": 6, "O_O_bonds": 0}, "structure_from_the_learned_potentials": {"cell_angstrom": [10.5, 10.5, 30.0], "elements": "O Si O O O Si Si Si Si O O Si O O Si O O Si O O O Si O O O O O Si Si Si O O O O O Si O Si O Si O O O Si Si O O O Si Si O O Si O Si O O O O O O Si O O Si O O O O O O Si Hf O O Hf O Hf O Hf O O Hf O Hf O O O O O Hf Hf Hf O O Hf O O O Hf O Hf O Hf O O O O Hf Hf Hf Hf O Hf O O O Hf O O O O O Hf O Hf O O O O Hf O O O O Hf O O O O O Hf O O O O Ho O O Ho O O O O O O Ho O O Ho U O Ho O U Ho O", "tags": "00010110100001111010110111100011010001011100000110011110100001100101011122221121112222111111222122112222111122111222211221212211111221112122221111111111111111111111111", "positions_angstrom": [[9.705, 2.914, 5.488], [5.353, 4.503, 6.899], [2.316, 9.972, 6.013], [6.131, 3.731, 10.808], [0.91, 6.389, 7.829], [9.062, 6.086, 12.19], [4.953, 9.362, 13.43], [0.956, 6.766, 6.229], [1.432, 7.086, 11.844], [6.154, 0.969, 8.094], [7.594, 1.298, 5.926], [10.492, 2.656, 8.638], [0.578, 3.699, 7.543], [7.624, 8.655, 10.327], [4.922, 2.686, 11.227], [1.467, 7.231, 10.236], [2.177, 10.123, 10.456], [9.18, 1.547, 6.265], [5.454, 9.971, 10.116], [6.654, 5.392, 6.52], [1.06, 3.842, 11.921], [2.311, 9.957, 12.082], [1.204, 1.643, 9.016], [1.588, 0.53, 12.971], [2.584, 5.921, 12.237], [5.584, 2.027, 12.522], [8.984, 4.42, 12.23], [7.882, 5.614, 7.525], [3.874, 9.891, 6.549], [2.011, 6.292, 9.014], [0.09, 6.522, 12.506], [6.33, 6.298, 10.125], [5.508, 2.968, 6.382], [2.272, 4.87, 9.776], [10.183, 0.298, 5.915], [0.75, 9.684, 6.478], [4.953, 0.424, 5.847], [7.689, 7.161, 9.801], [9.308, 1.839, 7.863], [2.404, 4.504, 11.355], [10.149, 10.438, 10.407], [3.646, 3.576, 11.674], [0.666, 5.363, 5.406], [6.073, 1.426, 6.529], [3.725, 6.947, 6.712], [9.153, 5.271, 6.68], [5.13, 4.514, 8.52], [4.435, 1.815, 9.957], [10.058, 3.413, 11.533], [10.303, 4.247, 6.222], [4.221, 5.457, 6.254], [9.917, 3.409, 9.93], [0.977, 0.074, 9.469], [9.216, 10.184, 13.04], [6.305, 4.759, 9.596], [3.804, 10.355, 8.114], [9.766, 1.958, 12.102], [2.442, 7.147, 5.776], [4.506, 8.368, 6.475], [0.769, 9.697, 8.112], [0.193, 8.203, 6.012], [6.766, 9.82, 11.003], [6.373, 9.481, 12.548], [7.91, 7.113, 8.176], [4.909, 0.551, 9.063], [1.803, 8.455, 12.551], [7.689, 4.542, 8.746], [7.737, 0.613, 11.078], [3.37, 6.848, 8.308], [3.888, 9.883, 12.374], [8.898, 6.47, 10.615], [9.27, 0.486, 11.644], [0.902, 6.537, 24.155], [0.894, 2.535, 22.587], [0.902, 5.06, 22.771], [4.4, 1.283, 24.168], [9.637, 3.818, 20.898], [0.895, 2.881, 20.428], [2.652, 5.386, 24.587], [9.89, 6.023, 17.988], [1.938, 9.851, 18.207], [6.503, 6.504, 20.288], [6.15, 3.946, 23.061], [6.152, 0.135, 24.594], [0.898, 1.28, 24.167], [7.898, 10.314, 22.773], [4.226, 7.908, 18.478], [2.548, 3.769, 20.972], [10.32, 8.3, 18.365], [6.714, 2.129, 17.409], [8.83, 9.253, 17.067], [4.387, 3.815, 20.141], [7.9, 6.536, 24.158], [4.397, 7.784, 22.58], [0.9, 10.315, 22.766], [1.446, 3.646, 16.658], [2.649, 2.577, 24.542], [7.895, 2.536, 22.582], [4.6, 0.03, 17.764], [1.518, 8.304, 17.061], [6.153, 7.826, 24.535], [7.899, 1.285, 24.166], [4.401, 10.311, 22.779], [2.65, 3.945, 23.066], [4.576, 4.154, 18.118], [7.462, 8.822, 18.469], [2.884, 4.931, 16.034], [6.22, 3.892, 20.867], [6.15, 9.198, 23.063], [9.649, 9.201, 23.052], [3.364, 0.069, 19.406], [3.731, 6.006, 17.709], [8.776, 0.48, 15.896], [4.401, 6.531, 24.162], [2.644, 7.829, 24.533], [9.642, 2.581, 24.544], [7.896, 7.786, 22.573], [0.194, 9.962, 19.54], [3.827, 5.792, 19.827], [9.651, 5.391, 24.585], [4.399, 5.06, 22.772], [5.26, 6.448, 16.364], [9.65, 7.832, 24.523], [4.643, 7.565, 20.462], [4.397, 2.532, 22.582], [2.649, 9.197, 23.058], [5.278, 2.799, 15.196], [0.234, 9.123, 15.833], [9.07, 6.48, 19.874], [5.481, 5.086, 13.611], [7.806, 8.134, 20.284], [9.651, 0.137, 24.583], [6.15, 5.385, 24.586], [9.472, 9.231, 20.911], [10.244, 4.67, 16.504], [7.943, 4.84, 20.237], [2.646, 0.134, 24.586], [9.512, 0.356, 18.392], [7.9, 5.064, 22.77], [0.902, 7.786, 22.569], [6.147, 2.577, 24.537], [9.648, 3.948, 23.066], [6.062, 9.008, 20.909], [4.18, 1.932, 19.436], [8.881, 7.06, 16.69], [0.346, 2.308, 15.704], [7.38, 0.06, 14.344], [3.081, 7.825, 15.956], [1.059, 3.524, 18.583], [5.133, 8.776, 16.578], [7.231, 8.828, 15.719], [7.584, 4.434, 15.384], [2.988, 2.127, 16.768], [7.901, 2.208, 14.191], [8.451, 4.424, 18.385], [4.962, 7.858, 13.946], [7.275, 6.624, 15.256], [3.15, 9.12, 20.746], [1.506, 0.978, 20.121], [3.742, 6.21, 14.483], [4.856, 2.139, 17.122], [5.155, 10.297, 14.739], [8.758, 2.902, 16.55], [1.534, 6.399, 17.835], [6.622, 3.57, 13.778], [0.217, 0.452, 14.627], [8.014, 6.612, 13.232]]}, "structure_after_r2SCAN": {"cell_angstrom": [10.5, 10.5, 30.0], "elements": "O Si O O O Si Si Si Si O O Si O O Si O O Si O O O Si O O O O O Si Si Si O O O O O Si O Si O Si O O O Si Si O O O Si Si O O Si O Si O O O O O O Si O O Si O O O O O O Si Hf O O Hf O Hf O Hf O O Hf O Hf O O O O O Hf Hf Hf O O Hf O O O Hf O Hf O Hf O O O O Hf Hf Hf Hf O Hf O O O Hf O O O O O Hf O Hf O O O O Hf O O O O Hf O O O O O Hf O O O O Ho O O Ho O O O O O O Ho O O Ho U O Ho O U Ho O", "tags": "00010110100001111010110111100011010001011100000110011110100001100101011122221121112222111111222122112222111122111222211221212211111221112122221111111111111111111111111", "positions_angstrom": [[9.705, 2.914, 5.488], [5.353, 4.503, 6.899], [2.316, 9.972, 6.013], [6.182, 3.719, 10.807], [0.91, 6.389, 7.829], [9.094, 6.011, 12.21], [4.936, 9.16, 13.265], [0.956, 6.766, 6.229], [1.46, 7.083, 11.854], [6.154, 0.969, 8.094], [7.594, 1.298, 5.926], [10.492, 2.656, 8.638], [0.578, 3.699, 7.543], [7.656, 8.635, 10.315], [4.977, 2.684, 11.246], [1.463, 7.214, 10.24], [2.208, 10.14, 10.429], [9.18, 1.547, 6.265], [5.471, 9.942, 10.076], [6.654, 5.392, 6.52], [1.141, 3.773, 11.887], [2.344, 9.978, 12.056], [1.204, 1.643, 9.016], [1.572, 0.523, 12.938], [2.58, 5.895, 12.235], [5.65, 1.993, 12.518], [9.089, 4.343, 12.238], [7.882, 5.614, 7.525], [3.874, 9.891, 6.549], [2.011, 6.292, 9.014], [0.098, 6.54, 12.512], [6.322, 6.293, 10.112], [5.508, 2.968, 6.382], [2.304, 4.867, 9.76], [10.183, 0.298, 5.915], [0.75, 9.684, 6.478], [4.953, 0.424, 5.847], [7.697, 7.138, 9.809], [9.308, 1.839, 7.863], [2.457, 4.498, 11.339], [10.15, 10.319, 10.368], [3.726, 3.614, 11.681], [0.666, 5.363, 5.406], [6.073, 1.426, 6.529], [3.725, 6.947, 6.712], [9.153, 5.271, 6.68], [5.13, 4.514, 8.52], [4.466, 1.81, 9.979], [10.143, 3.36, 11.484], [10.303, 4.247, 6.222], [4.221, 5.457, 6.254], [9.948, 3.481, 9.893], [0.982, 0.063, 9.468], [9.174, 10.127, 12.989], [6.308, 4.753, 9.596], [3.804, 10.355, 8.114], [9.9, 1.864, 11.919], [2.442, 7.147, 5.776], [4.506, 8.368, 6.475], [0.769, 9.697, 8.112], [0.193, 8.203, 6.012], [6.786, 9.804, 10.965], [6.4, 9.457, 12.504], [7.91, 7.113, 8.176], [4.909, 0.551, 9.063], [1.835, 8.473, 12.513], [7.689, 4.542, 8.746], [7.751, 0.601, 11.004], [3.37, 6.848, 8.308], [3.916, 9.992, 12.357], [8.867, 6.41, 10.649], [9.273, 0.415, 11.59], [1.164, 6.422, 24.089], [1.155, 2.42, 22.521], [1.163, 4.946, 22.705], [4.661, 1.168, 24.102], [9.916, 3.716, 20.826], [1.158, 2.756, 20.402], [2.913, 5.272, 24.522], [10.181, 5.927, 17.982], [2.211, 9.739, 18.122], [6.755, 6.403, 20.235], [6.411, 3.832, 22.995], [6.413, 0.02, 24.528], [1.16, 1.165, 24.101], [8.159, 10.199, 22.707], [4.501, 7.778, 18.445], [2.794, 3.666, 20.911], [10.56, 8.221, 18.267], [6.969, 2.096, 17.745], [9.015, 9.167, 16.983], [4.636, 3.743, 20.118], [8.162, 6.421, 24.092], [4.658, 7.669, 22.514], [1.161, 10.2, 22.7], [1.695, 3.435, 16.605], [2.91, 2.462, 24.476], [8.157, 2.422, 22.516], [4.91, -0.043, 17.767], [1.721, 8.255, 16.941], [6.414, 7.712, 24.469], [8.161, 1.17, 24.1], [4.662, 10.197, 22.713], [2.911, 3.83, 23.0], [4.852, 4.069, 18.069], [7.674, 8.69, 18.387], [3.079, 4.801, 16.03], [6.478, 3.803, 20.802], [6.411, 9.083, 22.997], [9.91, 9.086, 22.986], [3.586, -0.032, 19.38], [3.91, 5.924, 17.677], [8.783, 0.426, 15.868], [4.662, 6.416, 24.097], [2.905, 7.714, 24.467], [9.904, 2.466, 24.478], [8.157, 7.671, 22.507], [0.419, 9.871, 19.434], [4.044, 5.69, 19.776], [9.912, 5.277, 24.519], [4.661, 4.945, 22.706], [5.492, 6.365, 16.247], [9.912, 7.717, 24.457], [4.902, 7.448, 20.431], [4.658, 2.418, 22.516], [2.91, 9.083, 22.992], [6.089, 1.963, 15.197], [0.398, 9.105, 15.748], [9.327, 6.4, 19.835], [5.618, 4.698, 13.878], [8.052, 8.04, 20.239], [9.913, 0.022, 24.517], [6.412, 5.27, 24.52], [9.712, 9.158, 20.812], [10.53, 4.52, 16.549], [8.206, 4.747, 20.23], [2.907, 0.02, 24.52], [9.748, 0.289, 18.281], [8.161, 4.949, 22.704], [1.164, 7.671, 22.503], [6.408, 2.463, 24.471], [9.91, 3.834, 23.001], [6.31, 8.903, 20.837], [4.398, 1.858, 19.387], [9.168, 6.931, 16.65], [0.501, 2.108, 15.753], [7.296, 0.018, 14.378], [3.33, 7.66, 15.944], [1.403, 3.318, 18.526], [5.403, 8.642, 16.632], [7.424, 8.662, 15.647], [7.853, 4.158, 15.426], [3.392, 2.026, 16.632], [8.255, 2.051, 13.819], [8.724, 4.328, 18.374], [4.744, 7.601, 13.313], [7.545, 6.397, 15.372], [3.4, 9.006, 20.684], [1.748, 0.844, 20.06], [3.957, 6.066, 14.469], [5.19, 2.042, 17.215], [5.175, 9.818, 14.719], [9.014, 2.74, 16.735], [1.789, 6.367, 17.817], [6.92, 3.339, 13.77], [0.175, 0.386, 14.534], [8.022, 6.415, 13.288]]}, "notes_on_the_results": {"known_limit": "Where our DFT code holds a lanthanide's 4f shell in the core, it uses pslibrary's PAW files with an added f projector. That projector was set by agreement with VASP, so a repeat in VASP isn't wholly independent. "}, "run_times": ["melt and quench of 2 cells with the learned potential PET-MAD, 64 runs (167 atoms): 2,405 to 5,706 s each on 4 vCPUs (AMD EPYC, Intel Xeon).", "r²SCAN relaxation in our DFT code, 128 runs (167 atoms): 357 to 2,439 s each on 16 vCPUs (AMD EPYC, Intel Xeon).", "HSE06 single point in our DFT code, 4 runs (167 atoms): 671 to 1,507 s each on 16 vCPUs (AMD EPYC, Intel Xeon)."]}